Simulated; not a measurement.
{"formula": "Na6Ni3MnSb2O12", "space_group": "P2", "property": "Bader charges", "method": {"name": "r²SCAN+U (U = 2.4 eV on Ni and 1.7 eV on Mn), with Bader's analysis of the density", "program": "our DFT code", "known_error": "In our tests on over 100 crystals, our DFT code's and VASP's mean charges of an element differed by 0.01 e in the median, and by about 0.3 e at most, in perchlorates, where our DFT code's match a calculation with all the electrons."}, "notes": ["A Bader charge is not an oxidation state: in a salt it's usually smaller, and in an alloy it also counts how the atoms share the space.", "Our own script averages the atoms' charges, and gives any maximum of the density on a bond between two like atoms of a non-metal or metalloid to those atoms.", "The values leave out spin–orbit coupling.", "The remaining notes are on the crystal's structure and ground state.", "In our tests on oxides, the gap in r²SCAN with a U missed measured ones by 0.5 eV on average, and was about as often too wide as too narrow.", "r²SCAN+U can choose the wrong magnetic order, or give one to a crystal that really has none."], "caution": "The crystal's structure or ground state is in some doubt; see the notes after the results.", "values": {"mean_charges_e": {"Na": 0.87, "Ni": 1.28, "Mn": 1.49, "Sb": 2.96, "O": -1.37}, "mean_basin_volumes_Å3": {"Na": 7.7, "Ni": 9.3, "Mn": 9.8, "Sb": 9.1, "O": 13.6}}, "structure": {"cell": {"a": 5.354, "b": 9.271, "c": 5.627, "beta": 108.5}, "sites": [["Na", "1a", 0, 0, 0], ["Na", "1a", 0, 0.3206, 0], ["Na", "1a", 0, 0.649, 0], ["Na", "1c", 0.5, 0.1487, 0], ["Na", "1c", 0.5, 0.4955, 0], ["Na", "1c", 0.5, 0.8271, 0], ["Ni", "1b", 0, 0.1576, 0.5], ["Ni", "1b", 0, 0.4888, 0.5], ["Ni", "1d", 0.5, 0.9911, 0.5], ["Mn", "1d", 0.5, 0.6575, 0.5], ["Sb", "1b", 0, 0.8269, 0.5], ["Sb", "1d", 0.5, 0.3208, 0.5], ["O", "2e", 0.2186, 0.6672, 0.709], ["O", "2e", 0.2286, 0.9843, 0.7039], ["O", "2e", 0.2423, 0.8295, 0.2919], ["O", "2e", 0.2514, 0.3231, 0.7035], ["O", "2e", 0.2694, 0.4759, 0.2916], ["O", "2e", 0.2734, 0.1634, 0.296]], "relaxed_in": "r²SCAN+U (U = 2.4 eV on Ni and 1.7 eV on Mn)", "starting_structure": "a calculated one from the Materials Project"}, "ground_state": {"method": "r²SCAN+U", "program": "our DFT code", "energy_above_hull_meV_per_atom": 4, "magnetic_order": "ferrimagnetic", "kind_of_order_is_decided_in_this_method": false}, "notes_on_the_results": {"notes": ["The remaining notes are on the crystal's structure and ground state.", "The magnetic order is undecided, since the lowest states are too close to rank with confidence."]}, "run_times": {"this_property": ["Our DFT code, r²SCAN+U single point with Bader charges (24 atoms, 144 k-points, spin-polarised): 2.1 min on 16 vCPUs (Intel Xeon)."]}}